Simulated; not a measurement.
{"formula": "Ba4TbSbO8", "space_group": "Cmmm", "property": "relaxed structure and formation energy", "method": {"name": "r²SCAN", "program": "our DFT code", "known_error": "On compounds of trivalent lanthanides with 4f in the core in our tests, it missed measured volumes by 1.5% and five formation enthalpies by 0.1 eV per atom on average. Its competing phases and elements may have used any of our builds. Put on one zero, their energies agreed within 0.13 meV per atom in nine of ten, but about one magnetic run in fifty ended in another state."}, "notes": ["A learned potential took the relaxation's first steps, and DFT finished it. No distortion of lower symmetry was looked for, except any that an order of spins or orbitals brings, so the crystal may be unstable against one.", "The values with spin–orbit coupling rest on a further run, with no atom moved. All the others leave it out.", "The hull is built from a list of measured and predicted phases of these elements, in the same method. Most of those were relaxed by a learned potential and then loosely by DFT, which in a few left the potential's cell as it was.", "A label such as Ba1 counts that element's sites, in the structure's order.", "Our list of phases has no other structure of this formula, so none was compared.", "Tb is calculated as trivalent, with its 4f electrons held in the core, so their moment and levels are left out. Its PAW file is pslibrary's, regenerated with an added f projector that was set by agreement with VASP.", "Holding 4f in the core leaves false steps in formation energy from one lanthanide to the next. In our tests against measurement, and relative to La₂O₃, the sesquioxides in plain r²SCAN are bound too weakly by 0.4 eV for each Pr, 0.25 for Nd and 0.1 for Sm, and too strongly by up to 0.1 for Tb to Er and 0.2 for Tm. Gd's and Lu's, with 4f in the valence, are 0.15 and 0.2 too weak on that scale. The steps are smaller in alloys. The energy above the hull mostly cancels these steps. A frozen 4f shell overstates the lanthanides' contraction. In our r²SCAN tests against measured cells, insulators' volumes were typically 2% too large with Pr or Nd and 1 to 2% too small with Dy to Tm, against 0.5% too large with Y, La or Lu. Tb's filled 4f level can really lie above the anions' bands, and narrow the gap greatly. Tb₂O₃'s measured optical gap is 3.8 eV (quoted by Gillen et al., arXiv:1208.0503), while in our test HSE06 gave 5.1 with Tb's 4f shell frozen.", "The gap in r²SCAN is usually too narrow, unless a real 4f level lies inside it.", "Its values with spin–orbit coupling are our DFT code's without it, plus the changes that VASP finds in r²SCAN, since our DFT code can't add it with our PAW files that hold 4f electrons in the core."], "structure": {"cell": {"a": 5.946, "b": 13.528, "c": 5.977}, "sites": [["Ba", "4i", 0, 0.3529, 0], ["Ba", "4j", 0, 0.1484, 0.5], ["Tb", "2a", 0, 0, 0], ["Sb", "2c", 0.5, 0, 0.5], ["O", "4i", 0, 0.1671, 0], ["O", "4j", 0, 0.3495, 0.5], ["O", "8o", 0.2621, 0, 0.268]], "relaxed_in": "r²SCAN", "before_relaxation": {"source": "a guess, made by putting other elements into another crystal's structure, and relaxing or resizing it with learned potentials", "space_group": "Cmmm", "cell": {"a": 5.94, "b": 13.493, "c": 5.968}, "sites": [["Ba", "4i", 0, 0.3525, 0], ["Ba", "4j", 0, 0.1474, 0.5], ["Tb", "2a", 0, 0, 0], ["Sb", "2c", 0.5, 0, 0.5], ["O", "4i", 0, 0.1661, 0], ["O", "4j", 0, 0.3492, 0.5], ["O", "8o", 0.2612, 0, 0.2672]]}}, "values": {"formation_energy_eV_per_atom": -2.905, "energy_above_hull_meV_per_atom": 0, "band_gap_eV": 3.56, "gap_is_direct": false, "least_direct_gap_eV": 3.75, "density_g_per_cm3": 6.62, "volume_Å3_per_atom": 17.17, "magnetic_order_without_4f_moments": "none", "formation_energy_with_spin_orbit_eV_per_atom": -2.899, "band_gap_with_spin_orbit_eV": 3.55, "least_direct_gap_with_spin_orbit_eV": 3.73, "dimensions_of_bonding": 3, "is_polar": false, "nearest_neighbours_Å": {"Sb–O": 1.98, "Tb–O": 2.24, "Ba–O": 2.51}, "neighbours": {"Ba1": "9 O (1 at 2.51, 4 at 2.92 and 4 at 2.99 Å)", "Ba2": "9 O at 2.72 to 3.00 Å", "Tb": "6 O (4 at 2.24 and 2 at 2.26 Å) [TbO₆ octahedron]", "Sb": "6 O (4 at 1.98 and 2 at 2.04 Å) [SbO₆ octahedron]", "O1": "1 Tb at 2.26 Å and 5 Ba (1 at 2.51, 2 at 2.99 and 2 at 3.00 Å)", "O2": "1 Sb at 2.04 Å and 5 Ba (1 at 2.72, 2 at 2.97 and 2 at 2.99 Å)", "O3": "1 Sb at 1.98 Å, 1 Tb at 2.24 Å and 4 Ba (2 at 2.90 and 2 at 2.92 Å)"}, "shortest_distances_of_other_pairs_Å": {"Ba–Tb": 3.58, "Ba–Sb": 3.59, "Ba–Ba": 3.98}, "lowest_mixture_of_other_formulas": [{"formula": "Ba2TbSbO6", "space_group": "Fm-3m", "share_of_atoms": 0.714, "formation_energy_eV_per_atom": -2.949, "structure_is_from": "the Materials Project"}, {"formula": "BaO", "space_group": "Fm-3m", "share_of_atoms": 0.286, "formation_energy_eV_per_atom": -2.759, "structure_is_from": "the Materials Project"}], "energy_above_that_mixture_meV_per_atom": -9}, "notes_on_the_results": {"notes": ["Through its 9 O, Ba1 shares faces with 5 Ba, 2 Tb and 2 Sb, edges with 4 Ba, and corners with 8 Ba and 1 Tb. Through its 9 O, Ba2 shares faces with 5 Ba, 2 Tb and 2 Sb, edges with 4 Ba, and corners with 8 Ba and 1 Sb. Through its 6 O, Tb shares faces with 8 Ba, and corners with 2 Ba and 4 Sb. Through its 6 O, Sb shares faces with 8 Ba, and corners with 2 Ba and 4 Tb.", "The formation energy is relative to bcc Ba, hcp Tb (taken without spin, though weak 5d moments would lower that metal by about 20 meV per atom in r²SCAN with 4f frozen), rhombohedral Sb and O₂ molecules.", "The relaxed crystal is itself among the listed phases, one built by analogy with a form of Ba₄InSbO₈.", "No moments survive from a start with parallel spins.", "The band gap is indirect, from the zone-boundary point k = (0, 0, 0.5) to the zone-boundary point k = (0, 1, 0). The least direct gap lies at the zone-boundary point k = (0, 1, 0). Here k is in the reciprocal axes of the conventional cell.", "In VASP's r²SCAN, the gap with spin–orbit coupling is 3.56 eV, against 3.57 eV without it."]}, "run_times": {"relaxation_and_ground_state": ["The learned potential PET-OMat, first guess at the structure, which DFT may not use (14 atoms): 6 s on 4 vCPUs (Intel Xeon).", "Our DFT code, r²SCAN single point, 2 runs (14 atoms): 15 s (36 k-points, spin-polarised) and 19 s (160 k-points) on 4 vCPUs (Intel Xeon).", "Our DFT code, r²SCAN relaxation (14 atoms, 36 k-points, 5 steps): 15 s on 4 vCPUs (Intel Xeon).", "Our DFT code, r²SCAN single point with band energies, 2 runs (14 atoms, 36 k-points): 13 s (bands at 15 k-points) and 20 s (bands at 63 k-points) on 4 vCPUs (Intel Xeon)."]}}